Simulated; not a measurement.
{"formula": "LiNb3Cl8", "space_group": "Cmce", "property": "relaxed structure and formation energy", "method": {"name": "r²SCAN", "program": "dft", "known_error": "On oxides and halides in our tests, it missed measured formation enthalpies by 0.07 eV per atom and volumes by 1% on average. Its competing phases and elements may have used any of our builds. Put on one zero, their energies agreed within 0.13 meV per atom in nine of ten, but about one magnetic run in fifty ended in another state."}, "notes": ["A learned potential took the relaxation's first steps, and DFT finished it. No distortion of lower symmetry was looked for, except any that an order of spins or orbitals brings, so the crystal may be unstable against one.", "The hull is built from a list of measured and predicted phases of these elements, in the same method. Most of those were relaxed by a learned potential and then loosely by DFT, which in a few left the potential's cell as it was.", "In our tests the cohesive energies of 22 transition metals missed by 0.4 eV per atom on average, and a compound carries its elements' errors in proportion.", "A label such as Nb1 counts that element's sites, in the structure's order.", "The formation energy is relative to bcc Li, bcc Nb and Cl₂ molecules.", "Our list of phases has no other structure of this formula, so none was compared."], "structure": {"cell": {"a": 12.882, "b": 13.299, "c": 13.506}, "sites": [["Li", "8f", 0, 0.0815, 0.0862], ["Nb", "8d", 0.3396, 0, 0], ["Nb", "8f", 0, 0.0907, 0.3776], ["Nb", "8f", 0, 0.1246, 0.5898], ["Cl", "8d", 0.1343, 0, 0], ["Cl", "8f", 0, 0.0406, 0.7527], ["Cl", "8f", 0, 0.2061, 0.207], ["Cl", "8f", 0, 0.2438, 0.96], ["Cl", "16g", 0.1876, 0.1094, 0.3566], ["Cl", "16g", 0.188, 0.147, 0.6072]], "relaxed_in": "r²SCAN", "before_relaxation": {"source": "a calculated one from the Materials Project", "space_group": "Cmce", "cell": {"a": 12.915, "b": 13.308, "c": 13.514}, "sites": [["Li", "8f", 0, 0.0799, 0.0871], ["Nb", "8d", 0.3393, 0, 0], ["Nb", "8f", 0, 0.091, 0.3774], ["Nb", "8f", 0, 0.1248, 0.5902], ["Cl", "8d", 0.1336, 0, 0], ["Cl", "8f", 0, 0.0406, 0.754], ["Cl", "8f", 0, 0.2058, 0.2068], ["Cl", "8f", 0, 0.2428, 0.9601], ["Cl", "16g", 0.188, 0.1099, 0.3562], ["Cl", "16g", 0.1885, 0.1474, 0.6077]]}}, "values": {"formation_energy_eV_per_atom": -1.634, "energy_above_hull_meV_per_atom": 0, "cohesive_energy_eV_per_atom": 4.24, "band_gap_eV": 1.01, "gap_is_direct": true, "least_direct_gap_eV": 1.01, "density_g_per_cm3": 3.27, "volume_Å3_per_atom": 24.1, "magnetic_order": "none", "dimensions_of_bonding": 3, "is_polar": false, "nearest_neighbours_Å": {"Li–Cl": 2.33, "Nb–Cl": 2.45}, "neighbours": {"Li": "5 Cl (3 at 2.33 to 2.35 and 2 at 2.72 to 2.75 Å)", "Nb1": "5 Cl (2 at 2.45, 2 at 2.46 and 1 at 2.65 Å) and 4 Nb at 2.91 Å", "Nb2 and Nb3": "5 Cl at 2.45 to 2.77 Å and 4 Nb at 2.90 to 2.91 Å", "Cl1": "2 Li at 2.35 Å (85° apart) and 1 Nb at 2.65 Å", "Cl2 and Cl4": "2 Nb at 2.47 to 2.48 Å and 1 Li at 2.72 to 2.75 Å", "Cl3": "1 Li at 2.33 Å and 2 Nb at 2.75 and 2.77 Å", "Cl5 and Cl6": "2 Nb at 2.45 to 2.46 Å (73° apart)"}, "shortest_distances_of_other_pairs_Å": {"Li–Li": 3.18, "Li–Nb": 3.91}, "lowest_mixture_of_other_formulas": [{"formula": "Nb3Cl7", "space_group": "Cmce", "share_of_atoms": 0.833, "formation_energy_eV_per_atom": -1.545, "structure_is_from": "the Materials Project"}, {"formula": "LiCl", "space_group": "Fm-3m", "share_of_atoms": 0.167, "formation_energy_eV_per_atom": -2.071, "structure_is_from": "the Materials Project"}], "energy_above_that_mixture_meV_per_atom": -2}, "notes_on_the_results": {"notes": ["Through its 5 Cl, Li shares edges with 1 Li and 2 Nb, and corners with 4 Nb. Through its 5 Cl, Nb1 shares corners with 2 Li and 4 Nb (Nb–Cl–Nb 73°). Through their 5 Cl, Nb2 and Nb3 each share an edge with 1 Li, and corners with 1 Li and 5 Nb (Nb–Cl–Nb 72 to 159°).", "The relaxed crystal is itself among the listed phases, one from the Materials Project, and the Materials Project or the COD lists a sample in its space group.", "No lower state came from starting with parallel or opposed spins.", "The band gap is direct, at Γ.", "At its size, the gap in r²SCAN is typically 20 to 40% too narrow, by our tests, and can be under half the real one."]}, "run_times": {"relaxation_and_ground_state": ["The learned potential PET-MAD, first guess at the structure, which DFT may not use (48 atoms): 18 s on 4 vCPUs (AMD EPYC).", "r²SCAN single point, 3 runs (48 atoms): from 17 s (8 k-points, spin-polarised, light settings) to 23 s (32 k-points) on 16 vCPUs (AMD EPYC), summing to 60 s.", "r²SCAN single point (48 atoms, 8 k-points, light settings): 22 s on 4 vCPUs (AMD EPYC).", "r²SCAN relaxation (48 atoms, 8 k-points, 5 steps): 19 s on 16 vCPUs (AMD EPYC).", "r²SCAN single point with band energies, 2 runs (48 atoms, 8 k-points): 12 s (bands at 5 k-points) and 40 s (bands at 52 k-points) on 16 vCPUs (AMD EPYC).", "Together these used 38 vCPU-minutes."]}}